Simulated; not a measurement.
{"formula": "BaCoF4", "space_group": "Cmc2_1", "property": "relaxed structure and ground state", "method": {"name": "r²SCAN0", "program": "dft", "in_general": "The crystal is relaxed with density functional theory in a plane-wave PAW code, using r²SCAN0, a hybrid of r²SCAN with a quarter of exact exchange, with spin. DFT starts from a learned potential's guess (PET-MAD or PET-OMat) where that lies near the starting structure, and from the starting structure too where the guess goes far. A few collinear magnetic orders are tried wherever a moment survives, and the relaxation keeps the starting symmetry unless such an order lowers it. All this is at 0 K, for perfectly ordered crystals, without zero-point energy, spin–orbit coupling, a Hubbard U or long-range dispersion forces. Here r²SCAN relaxes each crystal first and searches its magnetic orders. r²SCAN0 then relaxes it again on a coarser k-mesh, and its energy is corrected to the usual mesh by the change that r²SCAN shows between the two. In HSE06, where we tested it, that leaves an error of about 2 meV per atom in an insulator, and up to 20 in a metal. Where both functionals give a crystal no moments and a gap of over 0.15 eV, and r²SCAN shows that the coarser mesh displaces its structure, that is corrected in the same way.", "caveats": ["The hcp Co that was compared keeps the crystal's symmetry. In our tests in HSE06, a state of its d orbitals with lower symmetry lay up to 0.11 eV per atom below that, though still above fcc Co."]}, "notes": ["The hcp Co that was compared keeps the crystal's symmetry. In our tests in HSE06, a state of its d orbitals with lower symmetry lay up to 0.11 eV per atom below that, though still above fcc Co."], "values": {"volume_Å3_per_atom": 14.77, "density_g_per_cm3": 5.1, "formation_energy_eV_per_atom": -3.587, "band_gap_eV": 6.77, "least_direct_gap_eV": 6.78, "magnetic_order": "antiferromagnetic", "net_spin_moment_μB_per_formula_unit": 0.0, "largest_atomic_spin_moment_μB": 2.65}, "structure": {"cell": {"a": 4.172, "b": 14.519, "c": 5.854}, "sites": [["Ba", "4a", 0, 0.1472, 0], ["Co", "4a", 0, 0.4127, 0.0433], ["F", "4a", 0, 0.0783, 0.5525], ["F", "4a", 0, 0.3002, 0.2403], ["F", "4a", 0, 0.3343, 0.7669], ["F", "4a", 0, 0.4712, 0.3614]], "relaxed_in": "r²SCAN0", "starting_structure": "a measured one from the Crystallography Open Database", "before_relaxation": {"space_group": "Cmc2_1", "cell": {"a": 4.217, "b": 14.657, "c": 5.866}, "sites": [["Ba", "4a", 0, 0.1476, 0], ["Co", "4a", 0, 0.4129, 0.0395], ["F", "4a", 0, 0.0796, 0.5461], ["F", "4a", 0, 0.3004, 0.2392], ["F", "4a", 0, 0.3332, 0.7642], ["F", "4a", 0, 0.4716, 0.3604]]}}, "measured": ["Measured at an unlisted temperature: a = 4.217 Å, b = 14.657 Å and c = 5.866 Å (Kim et al., Journal of the American Chemical Society, 2010; COD 4103704). The relaxed volume is 2.2% smaller. In the measured cell, the relaxed fractional coordinates put every atom within 0.03 Å of its measured place."], "notes_on_the_results": {"notes": ["Relaxed BaCoF₄: space group Cmc2_1, 12 atoms in the primitive cell, 14.77 Å³ per atom, 5.10 g/cm³", "Neighbours: Ba has 11 F at 2.62 to 3.39 Å [2 more F at 3.92 Å]. Co has 6 F at 1.98 to 2.09 Å [CoF₆ octahedron, angles 79 to 98°]. F1 has 2 Co at 2.09 Å (172° apart) and 3 Ba (1 at 2.80, 1 at 3.29 and 1 at 3.39 Å). F2 has 1 Co at 2.00 Å and 3 Ba (1 at 2.63 and 2 at 2.69 Å). F3 has 1 Co at 1.98 Å and 3 Ba (2 at 2.62 and 1 at 3.04 Å). F4 has 2 Co at 1.99 and 2.05 Å (147° apart) and 2 Ba at 2.82 Å. The shortest Ba–Co distance is 3.50 Å and Co–Co 3.87 Å.", "Formation energy: −3.587 eV per atom, from bcc Ba (space group Im-3m), hcp Co (space group P6_3/mmc, antiferromagnetic in the lowest state that our search found in r²SCAN0, unlike the real metal) and F₂ molecules.", "Magnetism: antiferromagnetic, with no net moment. Spins are opposed in all of the Co–Co pairs at 3.87 Å and in all at 4.17 Å. The spins form alternating (112) layers, 2.4 Å apart. The pairs that F bridges at over 140° are Co–F–Co at 3.87 Å (147°) and 4.17 Å (172°), all opposed. The moments within atomic spheres, whose radii are about 0.4 of each atom's shortest bond and so grow with it, are Co ±2.65, F2 ±0.03, F3 ±0.03 μB. r²SCAN searched the magnetic orders from nine collinear starts, and its best with opposed spins was then relaxed in r²SCAN0, as were parallel spins. In r²SCAN0 it lies 16.8 meV per Co below them. In r²SCAN itself, the best order with opposed spins lies 42 meV per Co below parallel spins.", "This order strains the crystal by up to 0.3% and shifts atoms by up to 0.01 Å, which is averaged out in the structure above.", "r²SCAN had relaxed the crystal to 14.83 Å³ per atom.", "Band gap (r²SCAN0): 6.77 eV, indirect. The least direct gap is 6.78 eV. That is in the zone of the magnetic cell, which is twice as large as the crystal's primitive cell and folds its bands. On this structure r²SCAN's gap is 1.90 eV, and direct."]}, "run_times": {"this_calculation": ["r²SCAN single point, 15 runs: from 6 s (12 atoms, 36 k-points, light settings) to 45 s (24 atoms, 24 k-points, spin-polarised) on 4 vCPUs, summing to 4.8 min.", "r²SCAN single point, 4 runs (spin-polarised): from 6 s (24 atoms, 18 k-points, light settings) to 79 s (12 atoms, 216 k-points) on 16 vCPUs, summing to 2.5 min.", "r²SCAN relaxation (12 atoms, 48 k-points, spin-polarised, 6 steps): 24 s on 4 vCPUs (Intel Xeon).", "r²SCAN relaxation (24 atoms, 24 k-points, spin-polarised, 8 steps): 24 s on 16 vCPUs (AMD EPYC).", "r²SCAN0 single point, 2 runs (spin-polarised): 45 s (12 atoms, 48 k-points) and 85 s (24 atoms, 24 k-points) on 16 vCPUs (AMD EPYC).", "PBEsol+U single point, 4 runs (spin-polarised): from 10 s to 17 s (both of those: 12 atoms, 36 k-points) on 4 vCPUs (Intel Xeon), summing to 52 s.", "PBEsol+U search for the lowest filling of the orbitals, 2 runs (spin-polarised, light settings): 2.2 min (24 atoms, 8 k-points) and 3.9 min (12 atoms, 36 k-points) on 4 vCPUs (Intel Xeon).", "r²SCAN0 single point, 2 runs (spin-polarised): 3.0 min (12 atoms, 48 k-points) and 7.9 min (24 atoms, 24 k-points) on 16 vCPUs.", "r²SCAN0 relaxation (24 atoms, 24 k-points, spin-polarised, 5 steps): 4.4 min on 16 vCPUs (AMD EPYC).", "r²SCAN0 relaxation (12 atoms, 48 k-points, spin-polarised, 6 steps): 17 min on 16 vCPUs (AMD EPYC).", "r²SCAN single point with band energies, 2 runs (24 atoms, 120 k-points, spin-polarised): 39 s (bands at 30 k-points) and 46 s (bands at 85 k-points) on 16 vCPUs (AMD EPYC).", "r²SCAN0 single point with band energies (24 atoms, 24 k-points, bands at 2 k-points, spin-polarised): 2.2 min on 16 vCPUs (Intel Xeon).", "Together these used 12 vCPU-hours."]}}